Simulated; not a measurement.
{"material": "amorphous Sr₀.₇Sc₀.₃O₁.₁₅ on GaN", "family": "amorphous insulators on GaN and silicon carbide", "design": {"channel": "GaN", "host": "Sr", "guest": "Sc", "share": 0.3, "nitrogen": 0}, "what": "one cell of amorphous Sr₀.₇Sc₀.₃O₁.₁₅", "formula": "Sc14Sr33O54", "method": "Quenched from the melt with the learned potential PET-MAD, which also gave the vibrations, and relaxed with its cell in r²SCAN (our DFT code). The gap with vibrations is from one snapshot, so its difference from the gap at rest is noisy. A gap is at Γ. It passes over one filled level for every 20 anions, and up to as many empty ones that are spread over fewer than ten atoms. Our DFT code is version 0.2.0, and VASP is version 6.6.1, in our patched build r10. PET-MAD gives forces in two ways, as the gradient of its energy and by a quicker direct prediction, which needn't agree with it. This cell was quenched with the gradient, and the glasses in the method's own check against measurements with the direct forces. The optical permittivity is from r²SCAN in VASP.", "check_against_measurements": {"summary": "Barriers for holes were compared with 18 photoemission values from three groups, mostly of simple oxides on GaN. A change of insulator within one group's values was 0.63 eV off, against 1.03 eV for predicting no change, but among the metal oxides alone it was hardly better than predicting no change. Barriers for electrons failed the same check (1.6 eV off, no better than no change), and oxynitrides, the interface's own dipole and the other properties are unchecked.", "properties": {"barrier for holes": {"bar": "missed, with an error in a change of 0.63 eV, where 0.5 was allowed and predicting no change gives 1.03", "least_change_taken_as_resolved": "0.65 eV"}}, "failed": {"barrier for electrons": "an error in a change of 1.63 eV, against a bar of 0.50 and 1.60 for predicting no change"}}, "known_limit": "Against 12 measured cases on GaN and SiC, ten of this method's conduction edges were within about 0.8 eV, as often high as low. MgO's was about 3 eV too low, and that of an oxide of Al and Ti 1.5 eV too high. So a change in the barrier for electrons between insulators was no better than predicting none.", "caveats": ["By our own rule, a cell is partly crystallised if its cations' strongest Bragg peak is over half a perfect crystal's. Glassy ones have 0.15 to 0.4 of it, and some lie between.", "The hybrid's gaps of these glasses can miss those of real films by about 2 eV either way. Silica's is 9.9 eV against a measured 8.9 (Afanas'ev and Stesmans, 2000), and MgO's barriers on GaN are 2.3 eV for holes and 0.1 for electrons, against a measured 1.2 and 2.8 (Supardan and colleagues, 2019)."], "quench_ps": 14.4, "partly_crystallised": false, "density_g_cm3": 4.221, "optical_permittivity_zz": 3.458, "gap_ev": {"r2scan": 3.137, "hse06": 4.079, "dielectric_dependent_pbe0": 5.138, "dielectric_dependent_pbe0_with_vibrations": 4.916}, "cations": {"Sc": {"anions_around": 4.857, "median_bond_angstrom": 2.048}, "Sr": {"anions_around": 5.727, "median_bond_angstrom": 2.535}}, "largest_force_left_ev_angstrom": 0.023, "structure_from_learned_potential": {"lattice_angstrom": [[12.084, 0.0, 0.0], [0.0, 12.084, 0.0], [0.0, 0.0, 12.084]], "sites_fractional": [["O", 0.6924, 0.4331, 0.3772], ["O", 0.2253, 0.3407, 0.5314], ["O", 0.3022, 0.872, 0.1211], ["O", 0.5878, 0.7077, 0.1663], ["Sr", 0.323, 0.9877, 0.2898], ["O", 0.3488, 0.8254, 0.6409], ["O", 0.1971, 0.1524, 0.7925], ["O", 0.4638, 0.9177, 0.44], ["O", 0.8288, 0.9896, 0.4556], ["Sc", 0.2604, 0.8828, 0.9612], ["Sc", 0.8607, 0.1322, 0.3892], ["O", 0.4565, 0.322, 0.4124], ["O", 0.6818, 0.096, 0.0637], ["Sc", 0.3799, 0.1367, 0.7803], ["Sr", 0.6886, 0.8609, 0.0606], ["O", 0.77, 0.2652, 0.8449], ["Sc", 0.0788, 0.1683, 0.2104], ["O", 0.0389, 0.2187, 0.0502], ["Sr", 0.8226, 0.841, 0.3258], ["Sr", 0.6553, 0.3076, 0.0054], ["Sr", 0.5468, 0.5227, 0.2615], ["Sr", 0.1165, 0.1431, 0.5816], ["Sr", 0.8267, 0.3615, 0.2355], ["Sr", 0.5104, 0.6574, 0.9912], ["O", 0.3673, 0.7626, 0.8888], ["Sc", 0.6189, 0.2982, 0.43], ["Sr", 0.4945, 0.7343, 0.5354], ["Sr", 0.0655, 0.3787, 0.4251], ["O", 0.6509, 0.9272, 0.2526], ["O", 0.6496, 0.2289, 0.574], ["Sr", 0.9581, 0.3604, 0.9165], ["O", 0.2963, 0.1032, 0.494], ["O", 0.7019, 0.182, 0.3431], ["Sr", 0.2958, 0.6798, 0.1956], ["Sc", 0.0961, 0.9931, 0.818], ["O", 0.8862, 0.8678, 0.0922], ["Sc", 0.367, 0.9683, 0.5608], ["Sr", 0.6346, 0.0222, 0.5259], ["Sr", 0.4606, 0.0626, 0.0249], ["Sr", 0.6955, 0.5676, 0.5275], ["O", 0.341, 0.5559, 0.0525], ["Sr", 0.1781, 0.6094, 0.923], ["O", 0.1638, 0.2916, 0.2697], ["O", 0.5484, 0.4817, 0.8784], ["Sr", 0.1488, 0.4482, 0.1455], ["Sr", 0.9626, 0.5567, 0.6846], ["Sc", 0.6339, 0.085, 0.2226], ["Sr", 0.9342, 0.783, 0.9008], ["O", 0.1835, 0.3703, 0.9395], ["O", 0.4958, 0.5342, 0.5802], ["O", 0.5177, 0.3682, 0.1432], ["O", 0.3518, 0.9895, 0.8726], ["O", 0.7307, 0.7222, 0.9253], ["O", 0.0996, 0.9588, 0.6513], ["O", 0.6643, 0.7407, 0.4145], ["O", 0.5032, 0.1963, 0.8737], ["O", 0.5846, 0.9101, 0.8899], ["O", 0.0625, 0.5817, 0.5091], ["O", 0.9515, 0.221, 0.4879], ["O", 0.2041, 0.5483, 0.3169], ["Sr", 0.3953, 0.3801, 0.9798], ["Sc", 0.6971, 0.8055, 0.7784], ["O", 0.7721, 0.4729, 0.6746], ["O", 0.9663, 0.5727, 0.8998], ["Sr", 0.8983, 0.918, 0.6333], ["O", 0.4324, 0.6801, 0.3484], ["Sr", 0.9014, 0.0664, 0.0295], ["Sr", 0.2987, 0.53, 0.4898], ["Sr", 0.7526, 0.5347, 0.8659], ["O", 0.4742, 0.0979, 0.2239], ["Sr", 0.9097, 0.6114, 0.1017], ["Sr", 0.8402, 0.288, 0.6564], ["O", 0.8474, 0.7433, 0.7157], ["O", 0.1348, 0.0291, 0.2626], ["O", 0.5567, 0.7446, 0.7274], ["O", 0.3876, 0.2771, 0.6872], ["O", 0.9704, 0.4935, 0.2663], ["O", 0.1328, 0.8233, 0.8572], ["O", 0.4632, 0.0301, 0.6761], ["Sc", 0.1809, 0.1924, 0.9648], ["Sr", 0.3731, 0.268, 0.2347], ["O", 0.1041, 0.6613, 0.1048], ["O", 0.9987, 0.7626, 0.3178], ["Sr", 0.5746, 0.3534, 0.7199], ["O", 0.8063, 0.4354, 0.0555], ["Sc", 0.5554, 0.7916, 0.3051], ["O", 0.138, 0.0148, 0.9817], ["Sr", 0.4248, 0.5947, 0.754], ["Sc", 0.3591, 0.2547, 0.5274], ["Sr", 0.675, 0.0847, 0.8262], ["Sc", 0.4511, 0.8719, 0.7923], ["O", 0.9132, 0.162, 0.238], ["O", 0.9336, 0.9905, 0.8367], ["O", 0.3154, 0.1999, 0.0517], ["O", 0.0089, 0.3615, 0.716], ["Sc", 0.0543, 0.6162, 0.3493], ["Sr", 0.1999, 0.373, 0.7358], ["O", 0.2305, 0.5754, 0.7185], ["Sr", 0.1685, 0.7621, 0.6656], ["Sr", 0.0761, 0.8633, 0.1643], ["O", 0.7131, 0.9486, 0.6886]]}, "structure_after_r2scan": {"lattice_angstrom": [[11.782, -0.211, 0.392], [-0.211, 12.059, -0.191], [0.392, -0.191, 12.161]], "sites_fractional": [["O", 0.7256, 0.4347, 0.3636], ["O", 0.2466, 0.3041, 0.5123], ["O", 0.3017, 0.8738, 0.1261], ["O", 0.5656, 0.7148, 0.1605], ["Sr", 0.3812, 0.9787, 0.3035], ["O", 0.3611, 0.7978, 0.6491], ["O", 0.204, 0.1602, 0.8224], ["O", 0.4736, 0.8858, 0.4507], ["O", 0.8204, 0.9967, 0.4611], ["Sc", 0.2368, 0.8353, 0.9674], ["Sc", 0.8795, 0.1267, 0.3833], ["O", 0.4772, 0.328, 0.4081], ["O", 0.7077, 0.0909, 0.0569], ["Sc", 0.375, 0.132, 0.7946], ["Sr", 0.6748, 0.8642, 0.062], ["O", 0.7399, 0.2824, 0.8446], ["Sc", 0.0989, 0.16, 0.2015], ["O", 0.9899, 0.2472, 0.057], ["Sr", 0.8394, 0.8603, 0.3137], ["Sr", 0.6343, 0.2941, 0.0241], ["Sr", 0.6025, 0.5234, 0.2294], ["Sr", 0.1544, 0.1116, 0.4808], ["Sr", 0.8665, 0.363, 0.2158], ["Sr", 0.4986, 0.6652, 0.9824], ["O", 0.3518, 0.7429, 0.8889], ["Sc", 0.6417, 0.3019, 0.4122], ["Sr", 0.5253, 0.7145, 0.5435], ["Sr", 0.06, 0.3749, 0.4702], ["O", 0.6372, 0.9326, 0.2589], ["O", 0.6369, 0.2327, 0.5568], ["Sr", 0.9305, 0.3675, 0.9109], ["O", 0.363, 0.0892, 0.4844], ["O", 0.7356, 0.1927, 0.3133], ["Sr", 0.3137, 0.679, 0.2119], ["Sc", 0.1431, 0.9937, 0.7975], ["O", 0.8761, 0.8548, 0.1014], ["Sc", 0.3623, 0.9476, 0.578], ["Sr", 0.6302, 0.0229, 0.5431], ["Sr", 0.3468, 0.0666, 0.0557], ["Sr", 0.7676, 0.5728, 0.5024], ["O", 0.3051, 0.558, 0.06], ["Sr", 0.1598, 0.5885, 0.916], ["O", 0.0462, 0.293, 0.2892], ["O", 0.5201, 0.4937, 0.8718], ["Sr", 0.1468, 0.4368, 0.1575], ["Sr", 0.9615, 0.5588, 0.6933], ["Sc", 0.6463, 0.0867, 0.211], ["Sr", 0.9462, 0.7951, 0.896], ["O", 0.1586, 0.3817, 0.9283], ["O", 0.4904, 0.5205, 0.5872], ["O", 0.4914, 0.3828, 0.1445], ["O", 0.3137, 0.973, 0.8747], ["O", 0.7289, 0.7264, 0.9226], ["O", 0.1838, 0.9671, 0.6263], ["O", 0.6915, 0.7253, 0.3912], ["O", 0.4641, 0.1856, 0.9166], ["O", 0.572, 0.8993, 0.8954], ["O", 0.9722, 0.5582, 0.4886], ["O", 0.9626, 0.1926, 0.5055], ["O", 0.1941, 0.5455, 0.3309], ["Sr", 0.3794, 0.3868, 0.9858], ["Sc", 0.6994, 0.8104, 0.7833], ["O", 0.7678, 0.4746, 0.6724], ["O", 0.9487, 0.5726, 0.8999], ["Sr", 0.9061, 0.9464, 0.6385], ["O", 0.4502, 0.6517, 0.357], ["Sr", 0.9149, 0.0518, 0.033], ["Sr", 0.3549, 0.4971, 0.4515], ["Sr", 0.7306, 0.533, 0.871], ["O", 0.4862, 0.1167, 0.2024], ["Sr", 0.8911, 0.6392, 0.0872], ["Sr", 0.8304, 0.279, 0.6583], ["O", 0.8604, 0.7648, 0.71], ["O", 0.2162, 0.0891, 0.2848], ["O", 0.5601, 0.7393, 0.7341], ["O", 0.3951, 0.2656, 0.6967], ["O", 0.9771, 0.5364, 0.2188], ["O", 0.138, 0.8283, 0.8253], ["O", 0.4605, 0.0129, 0.6941], ["Sc", 0.1418, 0.2209, 0.975], ["Sr", 0.3694, 0.2662, 0.257], ["O", 0.1043, 0.7464, 0.0364], ["O", 0.0293, 0.777, 0.3353], ["Sr", 0.5758, 0.3815, 0.7038], ["O", 0.7624, 0.4555, 0.0714], ["Sc", 0.5646, 0.7803, 0.3153], ["O", 0.1263, 0.0575, 0.047], ["Sr", 0.3983, 0.596, 0.7466], ["Sc", 0.3985, 0.2423, 0.5346], ["Sr", 0.6481, 0.0858, 0.8543], ["Sc", 0.4422, 0.8648, 0.7976], ["O", 0.9625, 0.0555, 0.2531], ["O", 0.9768, 0.9993, 0.8297], ["O", 0.2394, 0.2537, 0.1043], ["O", 0.9994, 0.3662, 0.708], ["Sc", 0.0412, 0.6165, 0.3483], ["Sr", 0.1939, 0.3506, 0.7241], ["O", 0.1967, 0.5646, 0.7082], ["Sr", 0.1688, 0.7508, 0.6477], ["Sr", 0.0882, 0.8915, 0.182], ["O", 0.7198, 0.9651, 0.7069]]}, "run_times": ["r²SCAN and HSE06 on the channel's crystal in our DFT code (4 atoms): 11 s on 16 vCPUs (Intel Xeon).", "melt and quench of the insulator on the channel with PET-MAD, 10 runs (291 atoms): 1,248 to 2,898 s each on 16 vCPUs (AMD EPYC, Intel Xeon).", "r²SCAN relaxation of the stack in our DFT code, 10 runs (381 atoms): 662 to 1,728 s each on 16 vCPUs (Intel Xeon).", "melt, quench and vibrations of the glass with PET-MAD, on its energy's gradient, 6 runs (101 atoms): 3,146 to 3,506 s each on 4 vCPUs (AMD EPYC).", "r²SCAN relaxation of the glass in our DFT code, 6 runs (101 atoms): 205 to 567 s each on 16 vCPUs (AMD EPYC, Intel Xeon).", "levels of the glass in our DFT code, once with HSE06 and twice with dielectric-dependent PBE0, 6 runs (101 atoms): 300 to 724 s each on 16 vCPUs (AMD EPYC, Intel Xeon)."]}